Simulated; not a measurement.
{"material": "amorphous SiO₂/largely crystalline HfO₂ with an oxide layer of Be, at 10.9×10¹⁴ cations/cm²", "family": "thinner and thicker dipole layers between amorphous silica and largely crystalline hafnia", "design": {"dopant": "Be", "codopant": null, "share": 50, "cations": 12}, "added_cations_1e14_per_cm2": {"Be": 10.88}, "method": "Learned potentials made this structure. NEP89 quenched the two films, and PET-MAD relaxed them, and then, with every mass set to 25 u, melted the middle of the stack at 5000 K, held it at 3200 K for 4.5 ps, cooled it to 1400 K in 9 ps and then to 100 K, and relaxed it. r²SCAN at 500 eV (PAW, Γ point, dipole correction) then relaxed it for up to 12 steps, towards 0.12 eV/Å. Atoms tagged 0 stayed where the potentials put them, and those tagged 2 moved as one body. The undoped stacks' and crystalline oxides' values were calculated beforehand in the DFT code, with the same PAW files. A threshold shift is the vacuum step of a blank, which is the same stack with a layer of HfO₂, less this stack's. The blank's layer has as many cations as this one. What HSE06 adds to the blank is taken from a blank with eight. No cell was tested for whether bonds still join the silica to the hafnia.", "check_against_measurements": "At this dose the method failed its check. With La, Al and Y, mean shifts from the blank were 0.37 V off, where predicting no shift gives 0.29, though the three came out in the measured order. From the stack with no layer, which wasn't the check's zero, they were 0.20 V off. The measured values were interpolated or scaled from other doses, and the other elements and quantities are unchecked at this one. No measured shift was compared for Be.", "limits": "There is no silicon channel, gate metal or fixed charge, and the layer was put at the interface by hand. The potentials have no explicit long-range electrostatics. PET-MAD's energies favour large dipoles more than r²SCAN's do, so it probably exaggerates differences between layers. The slab's free faces can set its gap. The melt's height is fixed by an assumed volume for each oxide, which the added thickness mostly repeats.", "note": "This is one small glass. Its step scatters from glass to glass by 0.6 to 1.2 V, depending on the layer, so only the mean of many is a prediction. A state's shares are as the DFT code divides it among the atoms, and another division would give other shares.", "zero_of_the_shifts": "The blank only adds HfO₂ to HfO₂, which should shift nothing, yet its vacuum step lies 0.41 ± 0.05 V from that of the stack with no layer, for an unknown cause. So the zero of these shifts is unsure by about that much, and those from the blank were mostly more negative than the measured ones. This layer's mean shift is negative from the blank and positive from the stack with no layer, so the calculation doesn't show which way it moves a threshold.", "threshold_shift_of_all_cells_V": {"mean": -0.054, "standard_error": 0.084, "cells": 128, "mean_from_the_stack_with_no_layer": 0.356}, "r2SCAN": {"vacuum_step_hafnia_less_silica_eV": -2.095, "slab_gap_eV": 3.286, "highest_filled_state_shares": {"O": 0.94, "Si": 0.02, "Hf": 0.0, "Be": 0.03}, "lowest_empty_state_shares": {"O": 0.45, "Si": 0.0, "Hf": 0.54, "Be": 0.0}, "threshold_shift_V": 0.179, "largest_force_left_eV_per_angstrom": 0.116, "dopants": {"Be": {"effective_coordination_number": 3.29, "oxygen_bond_angstrom": 1.602, "share_of_its_oxygens_on_Si": 0.66, "share_of_its_oxygens_on_Hf": 0.52}}, "Si_O_Si_bridges": 37, "oxygens_on_one_Si": 22, "O_O_bonds": 0}, "structure_from_the_learned_potentials": {"cell_angstrom": [10.5, 10.5, 28.0], "elements": "O Si Si Si O O O Si O O O Si Si O Si O Si Si Si O Si O O Si O O O Si Si O O O O O Si O O Si O O Si O O O O Si O O Si O O O O Si O Si O O O Si Si O O Si O O O O O O O O O O O O O O O Hf O O O Hf O O O Hf O O Hf O Hf O O O O Hf O O O Hf O O Hf O O Hf Hf Hf O O O Hf O Hf O O O O O Hf Hf Hf Hf O O O Hf Hf O O Hf O O O Hf Hf Hf O Hf O O O Be Be Be O O O O Be O O O O O Be Be Be Be Be Be O O Be Be O", "tags": "001111000001101110010001101001100011101001111100110101001111100011011110122121111112121212212111211222211221211221212212121221111222122211212221111111111111111111111111", "positions_angstrom": [[3.377, 3.662, 5.948], [4.443, 4.417, 6.932], [7.442, 6.972, 8.864], [3.468, 2.68, 16.052], [7.443, 6.566, 10.401], [1.472, 7.107, 12.032], [4.053, 10.207, 8.396], [3.452, 9.07, 7.394], [10.32, 10.194, 5.761], [0.429, 7.787, 7.045], [9.6, 4.135, 7.259], [5.223, 0.739, 14.455], [4.974, 10.192, 9.778], [0.727, 4.237, 5.304], [7.208, 5.494, 14.604], [4.748, 1.124, 10.528], [0.338, 8.107, 11.349], [1.226, 7.245, 8.393], [0.24, 4.218, 8.378], [3.318, 5.926, 13.038], [5.361, 7.169, 6.876], [0.87, 9.965, 8.216], [9.397, 2.346, 5.271], [4.247, 9.253, 12.522], [0.651, 1.249, 10.165], [4.699, 8.564, 6.489], [10.003, 2.712, 12.183], [9.644, 3.925, 5.672], [10.428, 0.563, 8.891], [0.504, 9.658, 11.856], [9.196, 10.448, 9.798], [4.219, 6.012, 6.809], [7.773, 5.666, 7.904], [6.551, 6.678, 5.884], [3.93, 1.702, 11.803], [5.433, 4.264, 10.774], [10.274, 3.761, 9.821], [0.819, 9.331, 6.716], [3.773, 2.231, 17.591], [2.749, 7.837, 8.231], [1.814, 3.294, 6.151], [8.364, 8.264, 8.613], [2.38, 1.142, 12.148], [10.424, 1.392, 16.934], [6.439, 4.798, 13.349], [2.353, 5.698, 11.774], [6.019, 4.172, 6.539], [0.948, 5.666, 8.489], [8.596, 2.209, 12.807], [6.516, 9.968, 9.582], [9.992, 1.498, 7.638], [9.404, 7.65, 11.981], [1.41, 1.772, 5.74], [3.986, 4.147, 10.034], [2.364, 9.515, 6.265], [7.235, 5.285, 6.394], [2.77, 9.076, 13.212], [3.086, 2.889, 10.695], [0.573, 7.823, 9.793], [10.253, 4.111, 11.408], [6.028, 3.724, 12.191], [4.112, 3.984, 8.456], [5.928, 7.349, 8.404], [10.37, 1.303, 6.057], [7.309, 2.755, 11.974], [1.254, 4.527, 11.878], [1.483, 3.366, 7.749], [8.784, 0.578, 12.464], [4.271, 9.178, 10.919], [9.134, 5.123, 11.768], [3.151, 5.508, 10.393], [8.346, 4.826, 5.278], [2.484, 0.072, 16.655], [3.429, 5.309, 20.912], [10.428, 0.058, 20.909], [8.461, 9.293, 18.787], [6.927, 7.836, 20.722], [6.129, 7.01, 18.394], [4.287, 9.11, 18.277], [2.704, 7.77, 17.818], [8.503, 3.859, 18.477], [6.311, 6.674, 15.262], [4.558, 0.409, 12.951], [10.428, 3.835, 22.298], [8.8, 6.486, 19.198], [8.677, 2.541, 22.669], [7.5, 4.465, 15.879], [1.678, 1.172, 21.191], [4.706, 2.097, 15.16], [5.177, 7.794, 22.677], [3.429, 3.833, 22.294], [0.833, 6.859, 17.218], [5.18, 1.17, 21.192], [1.407, 5.408, 14.851], [1.39, 8.784, 18.809], [8.194, 8.812, 14.047], [3.427, 2.582, 20.708], [6.378, 8.881, 18.715], [1.979, 2.409, 15.462], [1.682, 4.981, 22.728], [3.428, 0.055, 20.906], [8.678, 6.427, 21.209], [1.677, 2.541, 22.662], [0.903, 10.435, 14.565], [2.185, 7.132, 14.168], [8.678, 10.238, 22.726], [10.429, 5.311, 20.916], [6.417, 8.619, 15.023], [10.427, 9.09, 22.304], [10.017, 7.992, 18.387], [6.918, 9.476, 16.844], [5.178, 2.54, 22.664], [10.421, 2.586, 20.71], [10.165, 5.914, 15.837], [5.179, 4.98, 22.727], [10.453, 2.848, 18.41], [10.419, 7.838, 20.723], [8.675, 7.795, 22.684], [1.62, 1.237, 19.129], [6.927, 2.584, 20.709], [5.39, 0.99, 19.082], [8.678, 1.174, 21.194], [6.86, 2.521, 18.593], [5.18, 6.422, 21.205], [6.93, 3.833, 22.297], [4.706, 9.982, 15.349], [5.738, 4.162, 18.41], [8.695, 6.816, 16.857], [3.3, 0.456, 18.48], [3.428, 9.089, 22.301], [6.93, 5.309, 20.914], [1.679, 10.236, 22.722], [8.737, 0.229, 17.298], [5.177, 10.236, 22.723], [1.675, 7.794, 22.676], [8.68, 4.982, 22.729], [7.491, 5.593, 17.926], [3.476, 4.183, 18.567], [6.928, 9.088, 22.303], [1.584, 3.915, 18.839], [1.678, 6.424, 21.206], [6.929, 0.056, 20.909], [3.426, 7.834, 20.72], [8.693, 1.379, 19.021], [3.271, 9.609, 15.759], [1.79, 1.891, 10.896], [7.841, 2.907, 15.649], [6.766, 0.343, 14.254], [8.48, 2.529, 14.352], [0.184, 7.776, 14.489], [7.451, 1.851, 16.746], [7.977, 10.227, 13.46], [3.379, 6.118, 18.502], [5.369, 8.436, 13.288], [0.135, 4.118, 16.611], [4.761, 2.806, 12.689], [9.97, 9.275, 16.616], [1.201, 0.964, 15.859], [7.933, 9.54, 9.289], [1.578, 10.284, 13.05], [0.151, 9.229, 15.215], [8.561, 6.426, 11.334], [9.202, 7.602, 13.63], [8.684, 6.138, 14.232], [3.228, 4.262, 16.42], [1.558, 4.06, 15.781], [9.882, 0.207, 11.256], [2.992, 8.055, 15.784]]}, "structure_after_r2SCAN": {"cell_angstrom": [10.5, 10.5, 28.0], "elements": "O Si Si Si O O O Si O O O Si Si O Si O Si Si Si O Si O O Si O O O Si Si O O O O O Si O O Si O O Si O O O O Si O O Si O O O O Si O Si O O O Si Si O O Si O O O O O O O O O O O O O O O Hf O O O Hf O O O Hf O O Hf O Hf O O O O Hf O O O Hf O O Hf O O Hf Hf Hf O O O Hf O Hf O O O O O Hf Hf Hf Hf O O O Hf Hf O O Hf O O O Hf Hf Hf O Hf O O O Be Be Be O O O O Be O O O O O Be Be Be Be Be Be O O Be Be O", "tags": "001111000001101110010001101001100011101001111100110101001111100011011110122121111112121212212111211222211221211221212212121221111222122211212221111111111111111111111111", "positions_angstrom": [[3.377, 3.662, 5.948], [4.443, 4.417, 6.932], [7.454, 6.99, 8.841], [3.56, 2.591, 15.989], [7.466, 6.631, 10.39], [1.561, 7.108, 11.987], [4.053, 10.207, 8.396], [3.452, 9.07, 7.394], [10.32, 10.194, 5.761], [0.429, 7.787, 7.045], [9.6, 4.135, 7.259], [5.329, 0.675, 14.403], [5.004, 10.189, 9.746], [0.727, 4.237, 5.304], [7.296, 5.425, 14.545], [4.782, 1.122, 10.493], [0.394, 8.082, 11.334], [1.226, 7.245, 8.393], [0.24, 4.218, 8.378], [3.387, 5.873, 12.974], [5.361, 7.169, 6.876], [0.87, 9.965, 8.216], [9.397, 2.346, 5.271], [4.323, 9.214, 12.481], [0.67, 1.219, 10.18], [4.699, 8.564, 6.489], [10.06, 2.713, 12.17], [9.644, 3.925, 5.672], [10.428, 0.563, 8.891], [0.573, 9.625, 11.832], [9.213, 10.424, 9.792], [4.219, 6.012, 6.809], [7.773, 5.666, 7.904], [6.551, 6.678, 5.884], [3.978, 1.674, 11.784], [5.472, 4.225, 10.75], [10.282, 3.719, 9.805], [0.819, 9.331, 6.716], [3.85, 2.128, 17.527], [2.749, 7.837, 8.231], [1.814, 3.294, 6.151], [8.371, 8.274, 8.551], [2.435, 1.104, 12.139], [10.522, 1.294, 16.842], [6.514, 4.735, 13.303], [2.398, 5.682, 11.724], [6.019, 4.172, 6.539], [0.948, 5.666, 8.489], [8.654, 2.166, 12.751], [6.545, 9.979, 9.54], [9.992, 1.498, 7.638], [9.476, 7.598, 11.965], [1.41, 1.772, 5.74], [4.016, 4.125, 10.027], [2.364, 9.515, 6.265], [7.235, 5.285, 6.394], [2.858, 9.042, 13.195], [3.116, 2.876, 10.711], [0.564, 7.816, 9.777], [10.265, 4.106, 11.377], [6.088, 3.668, 12.148], [4.112, 3.984, 8.456], [5.928, 7.349, 8.404], [10.37, 1.303, 6.057], [7.358, 2.685, 11.914], [1.257, 4.557, 11.832], [1.483, 3.366, 7.749], [8.871, 0.544, 12.421], [4.317, 9.164, 10.881], [9.11, 5.089, 11.7], [3.19, 5.493, 10.349], [8.346, 4.826, 5.278], [2.583, -0.025, 16.55], [3.532, 5.185, 20.814], [10.53, -0.066, 20.81], [8.574, 9.193, 18.712], [7.03, 7.712, 20.623], [6.237, 6.921, 18.304], [4.393, 8.996, 18.184], [2.819, 7.644, 17.738], [8.594, 3.754, 18.384], [6.409, 6.612, 15.203], [4.632, 0.366, 12.912], [10.531, 3.711, 22.199], [8.906, 6.377, 19.11], [8.779, 2.417, 22.571], [7.58, 4.39, 15.817], [1.781, 1.048, 21.093], [4.825, 2.028, 15.122], [5.28, 7.67, 22.579], [3.532, 3.709, 22.196], [0.945, 6.759, 17.128], [5.282, 1.046, 21.093], [1.516, 5.318, 14.787], [1.51, 8.668, 18.727], [8.312, 8.766, 14.011], [3.529, 2.458, 20.61], [6.484, 8.789, 18.63], [2.082, 2.316, 15.376], [1.785, 4.857, 22.63], [3.531, -0.069, 20.807], [8.781, 6.303, 21.11], [1.78, 2.417, 22.564], [0.949, 10.369, 14.498], [2.274, 7.058, 14.122], [8.781, 10.114, 22.627], [10.532, 5.187, 20.818], [6.513, 8.554, 14.937], [10.53, 8.966, 22.206], [10.127, 7.884, 18.299], [7.024, 9.383, 16.768], [5.281, 2.416, 22.565], [10.523, 2.462, 20.612], [10.27, 5.8, 15.759], [5.281, 4.856, 22.629], [10.551, 2.744, 18.319], [10.522, 7.714, 20.624], [8.778, 7.671, 22.585], [1.72, 1.124, 19.033], [7.03, 2.46, 20.611], [5.499, 0.868, 18.985], [8.78, 1.05, 21.096], [6.953, 2.416, 18.502], [5.283, 6.298, 21.107], [7.032, 3.709, 22.198], [4.821, 9.913, 15.294], [5.835, 4.051, 18.346], [8.813, 6.706, 16.782], [3.389, 0.334, 18.376], [3.531, 8.965, 22.202], [7.033, 5.185, 20.815], [1.782, 10.112, 22.624], [8.836, 0.124, 17.219], [5.28, 10.112, 22.625], [1.778, 7.67, 22.577], [8.783, 4.858, 22.631], [7.586, 5.497, 17.846], [3.56, 4.061, 18.529], [7.031, 8.964, 22.205], [1.666, 3.823, 18.789], [1.781, 6.3, 21.107], [7.032, -0.068, 20.81], [3.529, 7.71, 20.622], [8.793, 1.27, 18.934], [3.39, 9.507, 15.679], [1.827, 1.855, 10.898], [7.916, 2.835, 15.596], [6.867, 0.282, 14.178], [8.533, 2.479, 14.291], [0.276, 7.697, 14.428], [7.553, 1.747, 16.662], [8.085, 10.171, 13.409], [3.483, 5.995, 18.434], [5.458, 8.379, 13.214], [0.253, 4.012, 16.54], [4.823, 2.766, 12.671], [10.066, 9.173, 16.543], [1.284, 0.878, 15.768], [7.957, 9.539, 9.255], [1.652, 10.234, 13.012], [0.228, 9.147, 15.139], [8.59, 6.424, 11.3], [9.295, 7.536, 13.598], [8.769, 6.064, 14.166], [3.313, 4.166, 16.362], [1.668, 3.973, 15.706], [9.957, 0.179, 11.226], [3.125, 7.962, 15.715]]}, "run_times": ["melt and quench of 2 cells with the learned potential PET-MAD, 64 runs (168 atoms): 2,757 to 4,748 s each on 4 vCPUs (AMD EPYC, Intel Xeon).", "r²SCAN relaxation, 128 runs (168 atoms): 110 to 756 s each on 16 vCPUs (AMD EPYC, Intel Xeon).", "HSE06 single point, 4 runs (168 atoms): 396 to 638 s each on 16 vCPUs (AMD EPYC, Intel Xeon)."]}